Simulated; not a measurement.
{"formula": "Ga2S3", "space_group": "Cm", "property": "orbital make-up of the electronic states", "method": {"name": "r²SCAN+rVV10, with Löwdin's projections of the states", "program": "our DFT code", "known_error": "In our tests on 61 crystals, our DFT code and VASP agreed within 0.05 eV on a centre and 1 point on a share nine times in ten, but another choice of orbitals often changes a share by 10 to 60% of itself, and typically moves a centre by 0.1 eV, or by 0.3 for an early metal's d and 0.7 for a metal's p."}, "notes": ["Our DFT code projects the states on free atoms' orbitals, made orthogonal by Löwdin's method, and our own script averages over energy, so counts and shares are approximate.", "A shell's centre is the mean energy of the middle 80% of its filled states, over all its element's atoms, and its marks are the means around their 10% and 90% points. Its count includes its share of the bonds, so a formally empty shell has one too.", "Energies are from the valence-band top, and states are counted down to −17 eV. A shell may have gaps between its marks, so its centre is a mean and needn't be a level. Weight in a distant band can pull a mark far out, and the centre too.", "The shares of the highest filled and the lowest empty state are means over any states that are degenerate with them. Those within 0.3 eV can differ, since a flatter band nearby can outweigh that state.", "The rest of the states lies in shells that aren't named, such as most elements' outer s, or in no orbital, as between the atoms.", "The remaining notes are on the crystal's structure and ground state.", "The gap in r²SCAN+rVV10 is typically 20 to 30% too narrow, by our tests."], "caution": "The crystal's structure or ground state is in some doubt; see the notes after the results.", "values": {"filled_shells": {"Ga 4s": {"electrons_per_atom": 1.0, "centre_eV": -8.2, "lower_mark_eV": -14.2, "upper_mark_eV": -4.8}, "Ga 4p": {"electrons_per_atom": 1.7, "centre_eV": null, "lower_mark_eV": null, "upper_mark_eV": -2.5}, "S 3p": {"electrons_per_atom": 4.5, "centre_eV": -3.24, "lower_mark_eV": -6.5, "upper_mark_eV": -1.2}}, "shares_within_0.3_eV_of_the_valence_band_top_percent": {"S 3p": 95, "Ga 4p": 3, "the rest": 1}, "shares_within_0.3_eV_of_the_conduction_band_bottom_percent": {"Ga 4s": 37, "S 3p": 22, "Ga 4p": 19, "the rest": 22}, "shares_of_the_highest_filled_state_percent": {"S 3p": 97, "Ga 4p": 1, "the rest": 1}, "shares_of_the_lowest_empty_state_percent": {"Ga 4s": 50, "S 3p": 23, "Ga 4p": 5, "the rest": 22}}, "structure": {"cell": {"a": 15.758, "b": 3.666, "c": 8.907, "beta": 114.42}, "sites": [["Ga", "2a", 0, 0, 0], ["Ga", "2a", 0.0603, 0, 0.418], ["Ga", "2a", 0.296, 0, 0.6751], ["Ga", "2a", 0.6419, 0, 0.8133], ["S", "2a", 0.1999, 0, 0.4146], ["S", "2a", 0.2399, 0, 0.8783], ["S", "2a", 0.5289, 0, 0.5553], ["S", "2a", 0.5967, 0, 0.0264], ["S", "2a", 0.8942, 0, 0.7275], ["S", "2a", 0.9368, 0, 0.1767]], "relaxed_in": "r²SCAN+rVV10", "starting_structure": "a calculated one from the Alexandria database"}, "ground_state": {"method": "r²SCAN+rVV10", "program": "our DFT code", "energy_above_hull_meV_per_atom": 21, "magnetic_order": "none"}, "notes_on_the_results": {"notes": ["Part of Ga 4p lies far down, among the s bands, which pull its lower mark down to −13.9 eV, and can pull its centre too, which comes out at −6.72 eV, so neither is given as a value.", "The remaining notes are on the crystal's structure and ground state.", "The crystal lies 21 meV per atom above another structure of this formula, a measured one (COD 8101056) in space group Cc."]}, "run_times": {"this_property": ["Our DFT code, r²SCAN+rVV10 single point with density of states (10 atoms, 147 k-points, 1,792-point k-mesh for the density of states): 60 s on 16 vCPUs (AMD EPYC)."]}}